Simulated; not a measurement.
{"formula": "Hg2InBr", "space_group": "Cmcm", "property": "electric field gradients and quadrupole couplings", "method": {"name": "r²SCAN+rVV10", "program": "dft", "known_error": "These runs use's own PAW data, which differ from the ground state's."}, "notes": ["The gradients are for atoms at rest. Vzz is the tensor's principal value of largest size. A coupling is the size of eQVzz/h, for the isotope's tabulated quadrupole moment Q (Stone, IAEA, INDC(NDS)-0833, 2021). A site's number counts its element's sites in the structure's order.", "Spin–orbit coupling is left out, which can move the gradients at and beside Hg and In. In our tests it moved some heavy elements' by next to nothing, and Bi's in Bi₂Se₃ by over half."], "caution": "Some of these results are doubtful; see the notes after them.", "values": {"sites": {"Hg1": {"Vzz_1e21_V_per_m2": 9.31, "asymmetry": 0.03, "Vzz_axis": "along b", "isotope": "201Hg", "quadrupole_coupling_size_MHz": 87.2, "highest_NQR_line_MHz": 43.6}, "Hg2": {"Vzz_1e21_V_per_m2": 10.1, "asymmetry": 0.3, "Vzz_axis": "along b", "isotope": "201Hg", "quadrupole_coupling_size_MHz": 94.4, "highest_NQR_line_MHz": 47.9}, "In": {"Vzz_1e21_V_per_m2": -4.74, "asymmetry": 0.04, "isotope": "115In", "quadrupole_coupling_size_MHz": 88.4, "highest_NQR_line_MHz": 14.7}, "Br": {"Vzz_1e21_V_per_m2": 0.88, "asymmetry": 0.68, "isotope": "79Br", "quadrupole_coupling_size_MHz": 6.54, "highest_NQR_line_MHz": 3.51}}}, "structure": {"cell": {"a": 4.527, "b": 23.018, "c": 4.341}, "sites": [["Hg", "4c", 0, 0.0574, 0.25], ["Hg", "4c", 0, 0.4416, 0.25], ["In", "4c", 0, 0.8303, 0.25], ["Br", "4c", 0, 0.6996, 0.25]], "relaxed_in": "r²SCAN+rVV10", "starting_structure": "a calculated one from the Alexandria database"}, "ground_state": {"method": "r²SCAN+rVV10", "program": "dft", "energy_above_hull_meV_per_atom": null, "magnetic_order": "none"}, "notes_on_the_results": {"notes": ["At In and Br, a coarser mesh of k-points may change the gradient by up to a quarter, or by 0.04 × 10²¹ V/m² where it is small.", "We haven't compared a gradient at Hg1 and Hg2 with measurement, so the known error doesn't cover it.", "The remaining notes are on the crystal's structure and ground state.", "We don't give the energy above the hull, which is in doubt."]}, "run_times": {"this_property": ["r²SCAN+rVV10 single point with electric field gradients (8 atoms, 1,728 k-points): 98 s on 4 vCPUs (Intel Xeon).", "r²SCAN+rVV10 single point with electric field gradients on a coarser k-mesh as a check (8 atoms, 800 k-points): 93 s on 4 vCPUs (Intel Xeon).", "Together these used 13 vCPU-minutes."]}}